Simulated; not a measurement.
{"formula": "MgN2I2", "space_group": "C2/m", "property": "relaxed structure and formation energy", "method": {"name": "r²SCAN+rVV10", "program": "our DFT code", "known_error": "On layered crystals in our tests, it missed measured formation enthalpies by 0.08 eV per atom and volumes by 1.9% on average. Its competing phases and elements may have used any of our builds. Put on one zero, their energies agreed within 0.13 meV per atom in nine of ten, but about one magnetic run in fifty ended in another state."}, "notes": ["The values with spin–orbit coupling rest on a further run, with no atom moved. All the others leave it out. In our tests on six compounds, our DFT code and VASP differed by 0.01 eV per atom on average in the coupling's effect on the formation energy.", "The hull is built from a list of measured and predicted phases of these elements, in the same method. Most of those were relaxed by a learned potential and then loosely by DFT, which in a few left the potential's cell as it was.", "The formation energy is relative to hcp Mg, N₂ molecules and solid I₂.", "The gap in r²SCAN+rVV10 is typically 20 to 30% too narrow, by our tests.", "With spin–orbit coupling a gap in r²SCAN+rVV10 is usually too narrow, so it needn't be nearer the real one than the gap without."], "values": {"formation_energy_eV_per_atom": -0.741, "energy_above_hull_meV_per_atom": 11, "cohesive_energy_eV_per_atom": 3.6, "band_gap_eV": 4.11, "gap_is_direct": false, "least_direct_gap_eV": 4.6, "density_g_per_cm3": 3.4, "volume_Å3_per_atom": 29.9, "magnetic_order": "none", "formation_energy_with_spin_orbit_eV_per_atom": -0.73, "band_gap_with_spin_orbit_eV": 3.77, "least_direct_gap_with_spin_orbit_eV": 4.29, "dimensions_of_bonding": 2, "is_polar": false, "nearest_neighbours_Å": {"N–N": 1.09, "Mg–I": 2.92}, "neighbours": {"Mg": "6 I at 2.92 Å [MgI₆ octahedron]", "N": "1 N at 1.09 Å", "I": "3 Mg at 2.92 Å"}, "lowest_mixture_of_other_formulas": [{"formula": "MgI2", "space_group": "P-3m1", "share_of_atoms": 0.6, "formation_energy_eV_per_atom": -1.223, "structure_is_from": "the Materials Project"}, {"formula": "N2", "space_group": "P4_2/mnm", "share_of_atoms": 0.4, "formation_energy_eV_per_atom": -0.047, "structure_is_from": "the Materials Project"}], "energy_above_that_mixture_meV_per_atom": 11}, "structure": {"cell": {"a": 7.175, "b": 4.149, "c": 10.142, "beta": 98}, "sites": [["Mg", "2a", 0, 0, 0], ["N", "4i", 0.0603, 0, 0.4724], ["I", "4i", 0.366, 0, 0.1664]], "relaxed_in": "r²SCAN+rVV10", "before_relaxation": {"source": "a calculated one from the Alexandria database", "space_group": "C2/m", "cell": {"a": 7.276, "b": 4.198, "c": 11.531, "beta": 93.32}, "sites": [["Mg", "2a", 0, 0, 0], ["N", "4i", 0.0533, 0, 0.4672], ["I", "4i", 0.3467, 0, 0.1456]]}}, "notes_on_the_results": {"notes": ["DFT reaches this structure both by itself and after a learned potential has taken the relaxation's first steps. No distortion of lower symmetry was looked for, except any that an order of spins or orbitals brings, so the crystal may be unstable against one.", "Through its 6 I, Mg shares edges with 6 Mg. That count leaves out N.", "The strongest bonds, judged by their lengths, form layers and separate N₂ groups, and the shortest contact between those is N–N at 3.41 Å. That joins two of one kind of part, and not parts of different kinds.", "No other structure of this formula was found to lie lower.", "No moments survive from a start with parallel spins.", "The band gap is indirect, from Γ to the zone-boundary point k = (0.5, 0.5, 0). The least direct gap lies at the zone-boundary point k = (0.5, 0.5, 0). Here k is in the reciprocal axes of the conventional cell."]}, "run_times": {"relaxation_and_ground_state": ["The learned potential PET-MAD, first guess at the structure, which DFT may not use (5 atoms): 15 s on 4 vCPUs (AMD EPYC).", "Our DFT code, r²SCAN+rVV10 single point, 3 runs (5 atoms): from 9 s (60 k-points, spin-polarised) to 14 s (72 k-points, spin-polarised) on 4 vCPUs (Intel Xeon), summing to 33 s.", "Our DFT code, r²SCAN+rVV10 relaxation, 4 runs (5 atoms): from 9 s (42 k-points, 3 steps) to 20 s (50 k-points, 8 steps) on 4 vCPUs (Intel Xeon), summing to 57 s.", "Our DFT code, r²SCAN+rVV10 relaxation (5 atoms, 243 k-points, 5 steps): 10 s on 16 vCPUs (Intel Xeon).", "Our DFT code, r²SCAN+rVV10 single point with band energies, 2 runs (5 atoms, 72 k-points): 9 s (bands at 12 k-points) and 28 s (bands at 126 k-points) on 4 vCPUs (Intel Xeon).", "Our DFT code, r²SCAN+rVV10+SOC single point with band energies (5 atoms, 42 k-points, bands at 11 k-points): 16 s on 4 vCPUs (Intel Xeon).", "Our DFT code, r²SCAN+rVV10+SOC single point with band energies (5 atoms, 42 k-points, with a search for the band edges over many further k-points): 30 s on 16 vCPUs (Intel Xeon).", "Together these used 21 vCPU-minutes."]}}